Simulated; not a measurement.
{"formula": "CaAg2Te2", "space_group": "P-3m1", "property": "phonon spectrum", "method": {"name": "harmonic phonons by finite displacements in r²SCAN+rVV10", "program": "The DFT code for the forces and phonopy 4.13 for the interpolation, with our own scripts for the force constants and sums", "known_error": "In our tests of r²SCAN on insulators without moments, the highest optical frequency at Γ, without any longitudinal shift, was typically 1.3% from the measured one (91 crystals) and the entropy at 298 K 1.2% (62), with nine in ten within about 6 and 4%, but one soft polar mode was 30% too low."}, "notes": ["The force constants are from frozen waves at 8 distinct wavevectors, on a superlattice that is at least 15 Å across.", "The LO–TO splitting is from Born charges and ε∞ found by perturbation theory with r²SCAN.", "The optical frequencies at Γ are without the shift of the longitudinal modes.", "The sums over the modes are given whether or not the crystal survives to each temperature, and leave out anharmonicity and thermal expansion.", "An instability between the calculated wavevectors could be missed, as could a weak one to a uniform strain.", "The Debye temperature is that of a Debye spectrum with the same mean frequency, and can lie far from the usual one, which rests on the sound waves.", "The dispersion's lines are in the reciprocal axes of the conventional cell, and run from Γ up to the wave that doubles the primitive cell. A point with * is interpolated, which is least sure for the lowest branches, and can make a real mode imaginary. At ζ = 0 the longitudinal modes have their shift for that direction.", "The values leave out spin–orbit coupling.", "The remaining notes are on the crystal's structure and ground state.", "r²SCAN+rVV10 puts Cu's and Ag's filled d levels too high, so such a compound's gap is typically 0.6 to 1.1 eV too narrow, and can close.", "With spin–orbit coupling a gap in r²SCAN+rVV10 is usually too narrow, so it needn't be nearer the real one than the gap without."], "structure": {"cell": {"a": 4.551, "c": 7.538}, "sites": [["Ag", "2d", "1/3", "2/3", 0.392], ["Ca", "1a", 0, 0, 0], ["Te", "2d", "1/3", "2/3", 0.7676]], "relaxed_in": "r²SCAN+rVV10", "starting_structure": "a calculated one from the Alexandria database"}, "values": {"has_imaginary_modes": false, "highest_frequency_cm-1": 211, "optical_frequencies_at_gamma_cm-1": [47, 47, 72, 72, 74, 107, 107, 112, 139, 159, 159, 180], "highest_longitudinal_frequency_at_gamma_cm-1": 211, "frequencies_at_zone_boundary_cm-1": {"A": [22, 22, 40, 40, 57, 69, 91, 91, 91, 91, 112, 137, 160, 160, 211], "L": [26, 31, 48, 54, 55, 67, 85, 97, 115, 125, 128, 130, 157, 161, 186], "M": [29, 40, 40, 52, 63, 65, 92, 100, 101, 126, 128, 130, 158, 163, 192]}, "dispersion_cm-1": {"(ζ, 0, 0)": {"ζ = 0": [0, 0, 0, 47, 47, 72, 74, 79, 107, 107, 113, 139, 159, 180, 193], "ζ = 1/8*": [17, 17, 35, 46, 49, 72, 76, 82, 107, 110, 114, 139, 159, 173, 193], "ζ = 1/4": [27, 34, 43, 48, 53, 69, 84, 95, 108, 109, 120, 137, 161, 161, 193], "ζ = 3/8*": [29, 40, 43, 49, 56, 67, 93, 99, 106, 115, 126, 134, 157, 162, 192], "ζ = 1/2": [29, 40, 40, 52, 63, 65, 92, 100, 101, 126, 128, 130, 158, 163, 192]}, "(ζ, ζ, 0)": {"ζ = 0": [0, 0, 0, 47, 47, 72, 74, 79, 107, 107, 113, 139, 159, 180, 193], "ζ = 1/6*": [30, 44, 45, 47, 52, 68, 87, 101, 103, 113, 121, 136, 158, 165, 189], "ζ = 1/4": [35, 42, 42, 53, 60, 65, 93, 101, 116, 120, 126, 133, 154, 168, 182], "ζ = 1/3*": [33, 41, 41, 53, 64, 64, 92, 114, 114, 128, 128, 129, 151, 173, 173], "ζ = 1/2": [29, 40, 40, 52, 63, 65, 92, 100, 101, 126, 128, 130, 158, 163, 192]}, "(0, 0, ζ)": {"ζ = 0": [0, 0, 0, 47, 47, 72, 72, 74, 107, 107, 120, 139, 159, 159, 211], "ζ = 1/8*": [8, 8, 19, 46, 46, 74, 74, 74, 106, 106, 119, 139, 159, 159, 211], "ζ = 1/4*": [15, 15, 36, 44, 44, 73, 79, 79, 102, 102, 116, 138, 160, 160, 211], "ζ = 3/8*": [20, 20, 41, 41, 50, 71, 85, 85, 97, 97, 113, 137, 160, 160, 211], "ζ = 1/2": [22, 22, 40, 40, 57, 69, 91, 91, 91, 91, 112, 137, 160, 160, 211]}}, "density_of_states": {"bin_width_cm-1": 20, "percent_of_modes": [0, 11, 20, 9, 10, 15, 15, 6, 9, 5, 0]}, "mean_frequency_cm-1": 97, "mean_frequency_by_element_cm-1": {"Ag": 67, "Ca": 152, "Te": 101}, "debye_temperature_of_the_mean_frequency_K": 187, "widest_gap_cm-1": 12, "branch_groups": [{"branches": 12, "range_cm-1": [0, 139], "kinetic_energy_percent": {"Ag": 50, "Te": 45}}, {"branches": 3, "range_cm-1": [151, 211], "kinetic_energy_percent": {"Ca": 78, "Te": 21}}], "zero_point_energy_meV_per_atom": 18.1, "vibrational_free_energy_meV_per_atom": {"50 K": 16, "100 K": 7, "200 K": -25, "298 K": -69, "600 K": -248, "1000 K": -546}, "vibrational_entropy_J_per_K_mol_atoms": {"50 K": 10.2, "100 K": 22.5, "200 K": 38.1, "298 K": 47.7, "600 K": 64.9, "1000 K": 77.6}, "isochoric_heat_capacity_J_per_K_mol_atoms": {"50 K": 14.0, "100 K": 20.8, "200 K": 23.7, "298 K": 24.4, "600 K": 24.8, "1000 K": 24.9}, "isochoric_specific_heat_at_298_K_J_per_g_K": 0.239, "mean_on_site_force_constant_N_per_m": {"Ag": 35, "Ca": 58, "Te": 89}, "rms_displacement_along_one_axis_at_298_K_Å": {"Ag": 0.164, "Ca": 0.132, "Te": 0.12}, "rms_displacement_along_one_axis_at_0_K_Å": {"Ag": 0.054, "Ca": 0.057, "Te": 0.042}, "rms_displacement_by_axis_at_298_K_Å": {"Ag": {"c": 0.151, "perpendicular to c": 0.171}, "Ca": {"c": 0.136, "perpendicular to c": 0.129}, "Te": {"c": 0.117, "perpendicular to c": 0.122}}}, "ground_state": {"method": "r²SCAN+rVV10", "program": "dft", "energy_above_hull_meV_per_atom": 23, "magnetic_order": "none"}, "notes_on_the_results": {"notes": ["The zone's boundary is listed only where a wave doubles the cell. The softest mode there has 50% of its kinetic energy on Te and 41% on Ag, and moves the atoms mostly perpendicular to c."]}, "run_times": {"this_property": ["r²SCAN+rVV10 single point, 7 runs (5 atoms, 192 k-points): 6 to 17 s each on 4 vCPUs (AMD EPYC), summing to 1.7 min.", "r²SCAN+rVV10 single point, 33 runs: from 10 s (10 atoms, 96 k-points) to 30 s (20 atoms, 48 k-points) on 16 vCPUs (AMD EPYC), summing to 10 min.", "r²SCAN DFPT permittivity and Born charges with their ground state (5 atoms, 196 k-points, further k-points of its own for the field's response): 18 s on 16 vCPUs (AMD EPYC).", "phonopy, phonon spectrum and thermal properties from given force constants (5 atoms): 2 s on 4 vCPUs (AMD EPYC).", "phonopy, phonon density of states from given force constants (5 atoms): 2 s on 4 vCPUs (AMD EPYC).", "phonopy, phonon dispersion from given force constants (5 atoms): 2 s on 4 vCPUs (AMD EPYC).", "Together these used 3.0 vCPU-hours."]}}